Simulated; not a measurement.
{"material": "amorphous SiO₂/largely crystalline HfO₂ with an oxide layer of U, at 10.9×10¹⁴ cations/cm²", "family": "thinner and thicker dipole layers between amorphous silica and largely crystalline hafnia", "design": {"dopant": "U", "codopant": null, "share": 50, "cations": 12}, "added_cations_1e14_per_cm2": {"U": 10.88}, "method": "Learned potentials made this structure. NEP89 quenched the two films, and PET-MAD relaxed them, and then, with every mass set to 25 u, melted the middle of the stack at 5000 K, held it at 3200 K for 4.5 ps, cooled it to 1400 K in 9 ps and then to 100 K, and relaxed it. r²SCAN at 500 eV (PAW, Γ point, dipole correction) then relaxed it for up to 12 steps, towards 0.12 eV/Å. Atoms tagged 0 stayed where the potentials put them, and those tagged 2 moved as one body. The undoped stacks' and crystalline oxides' values were calculated beforehand in the DFT code, with the same PAW files. A threshold shift is the vacuum step of a blank, which is the same stack with a layer of HfO₂, less this stack's. The blank's layer has as many cations as this one. What HSE06 adds to the blank is taken from a blank with eight. No cell was tested for whether bonds still join the silica to the hafnia.", "check_against_measurements": "At this dose the method failed its check. With La, Al and Y, mean shifts from the blank were 0.37 V off, where predicting no shift gives 0.29, though the three came out in the measured order. From the stack with no layer, which wasn't the check's zero, they were 0.20 V off. The measured values were interpolated or scaled from other doses, and the other elements and quantities are unchecked at this one. No measured shift was compared for U.", "limits": "There is no silicon channel, gate metal or fixed charge, and the layer was put at the interface by hand. The potentials have no explicit long-range electrostatics. PET-MAD's energies favour large dipoles more than r²SCAN's do, so it probably exaggerates differences between layers. The slab's free faces can set its gap. The melt's height is fixed by an assumed volume for each oxide, which the added thickness mostly repeats.", "note": "This is one small glass. Its step scatters from glass to glass by 0.6 to 1.2 V, depending on the layer, so only the mean of many is a prediction. A state's shares are as the DFT code divides it among the atoms, and another division would give other shares.", "zero_of_the_shifts": "The blank only adds HfO₂ to HfO₂, which should shift nothing, yet its vacuum step lies 0.41 ± 0.05 V from that of the stack with no layer, for an unknown cause. So the zero of these shifts is unsure by about that much, and those from the blank were mostly more negative than the measured ones. This layer's mean shift is negative from the blank and positive from the stack with no layer, so the calculation doesn't show which way it moves a threshold.", "threshold_shift_of_all_cells_V": {"mean": -0.301, "standard_error": 0.068, "cells": 117, "mean_from_the_stack_with_no_layer": 0.096}, "r2SCAN": {"vacuum_step_hafnia_less_silica_eV": -2.143, "slab_gap_eV": 1.46, "highest_filled_state_shares": {"Si": 0.01, "O": 0.74, "Hf": 0.0, "U": 0.25}, "lowest_empty_state_shares": {"Si": 0.0, "O": 0.09, "Hf": 0.0, "U": 0.91}, "threshold_shift_V": 0.778, "largest_force_left_eV_per_angstrom": 0.328, "dopants": {"U": {"effective_coordination_number": 3.8, "oxygen_bond_angstrom": 1.956, "share_of_its_oxygens_on_Si": 0.07, "share_of_its_oxygens_on_Hf": 0.33}}, "Si_O_Si_bridges": 46, "oxygens_on_one_Si": 4, "O_O_bonds": 0}, "structure_from_the_learned_potentials": {"cell_angstrom": [10.5, 10.5, 33.0], "elements": "Si O O O O Si Si O O O Si O Si O O Si Si O Si Si O O O O O O O Si O O Si O O O O O O O Si O Si Si O O Si O Si O O O O Si O O O O Si O O O Si O O Si O O Si O O Si Si Si O O O O Hf O O Hf Hf O O O O O Hf O O O O O Hf O O O Hf O O O O O O Hf O O Hf Hf Hf O O O O O Hf O O Hf Hf Hf O O Hf O O Hf O O O O Hf Hf O O Hf O Hf O Hf Hf O Hf Hf O O U O O O O O U O U U U O O O U U U O U O U O O O O O O U O O O O O O O O O O O O O O O O O O U", "tags": "111110100100100011010101010011010011110010011010100100100001111001011011112111211211121112121122212211112122121221111112222221212122112222122222111111111111111111111111111111111111111111111111", "positions_angstrom": [[7.176, 4.517, 12.394], [7.1, 8.656, 12.409], [2.403, 8.651, 11.373], [6.167, 4.121, 13.584], [0.614, 4.14, 12.575], [1.683, 9.349, 6.102], [9.309, 6.594, 9.809], [3.358, 4.165, 8.697], [4.925, 0.256, 5.859], [8.735, 7.75, 10.738], [9.61, 0.079, 6.286], [5.833, 0.377, 8.326], [3.488, 2.038, 11.627], [0.012, 7.313, 8.978], [5.95, 8.423, 5.53], [5.747, 9.278, 8.596], [7.953, 2.494, 10.211], [2.997, 3.49, 12.132], [7.364, 8.308, 6.374], [6.171, 1.039, 12.088], [2.105, 6.207, 7.945], [9.635, 5.356, 10.795], [8.967, 1.576, 6.108], [9.892, 9.538, 15.103], [4.511, 8.769, 7.65], [5.676, 8.758, 10.079], [7.072, 8.589, 7.957], [4.584, 9.181, 6.056], [0.326, 9.848, 12.484], [2.511, 0.802, 12.061], [1.116, 0.447, 8.407], [1.46, 8.199, 14.128], [8.209, 4.13, 6.798], [3.106, 8.949, 5.378], [5.873, 2.028, 15.604], [2.51, 6.125, 12.433], [7.11, 1.215, 10.757], [5.212, 10.235, 12.083], [8.014, 2.541, 7.03], [8.266, 6.064, 8.698], [8.193, 7.495, 12.242], [0.682, 6.831, 7.573], [0.907, 7.991, 6.495], [7.198, 1.078, 13.314], [5.672, 8.761, 11.69], [1.533, 2.036, 8.392], [0.034, 8.823, 13.754], [8.243, 2.182, 8.602], [1.622, 4.9, 10.336], [2.145, 10.183, 7.414], [6.48, 2.259, 6.622], [1.599, 10.069, 11.474], [10.131, 0.107, 7.843], [10.202, 5.732, 6.917], [8.638, 4.04, 12.933], [7.892, 6.78, 6.205], [8.597, 5.654, 7.149], [3.987, 2.076, 7.432], [8.492, 9.428, 5.966], [7.093, 3.788, 10.878], [1.967, 4.687, 11.918], [3.542, 6.59, 10.068], [9.458, 2.725, 10.83], [5.31, 1.259, 7.063], [0.48, 10.253, 5.408], [3.572, 1.935, 10.015], [3.064, 2.584, 8.63], [1.164, 10.435, 9.948], [4.679, 7.591, 12.133], [2.675, 5.5, 9.265], [3.231, 7.274, 11.524], [9.742, 4.044, 11.758], [5.051, 1.949, 18.722], [3.557, 2.726, 23.806], [1.844, 9.319, 25.808], [6.931, 9.293, 15.003], [7.131, 9.344, 22.249], [6.989, 5.487, 24.002], [8.843, 9.319, 25.806], [5.276, 1.492, 23.515], [1.782, 6.832, 23.447], [3.594, 8.993, 27.62], [3.445, 7.967, 23.096], [6.298, 10.451, 17.363], [0.104, 0.176, 23.978], [1.84, 1.346, 25.606], [0.272, 4.18, 22.071], [3.638, 0.26, 23.985], [2.916, 0.499, 19.843], [5.343, 4.068, 25.806], [8.79, 8.12, 21.964], [8.844, 4.071, 25.81], [5.214, 6.932, 23.388], [1.772, 2.763, 18.662], [3.593, 1.3, 27.561], [0.092, 6.552, 27.571], [3.595, 10.432, 26.09], [0.226, 5.428, 23.899], [7.094, 6.551, 27.566], [1.845, 4.071, 25.805], [1.858, 10.358, 22.127], [6.979, 0.132, 23.944], [4.945, 6.699, 19.476], [3.62, 4.076, 22.284], [0.096, 3.741, 27.62], [5.351, 5.476, 21.959], [5.343, 7.847, 27.196], [0.092, 10.434, 26.091], [6.954, 4.231, 22.42], [7.092, 3.741, 27.622], [1.98, 2.82, 21.855], [0.093, 8.995, 27.619], [8.841, 1.347, 25.61], [3.579, 5.479, 23.917], [10.204, 9.04, 17.24], [1.041, 3.593, 16.044], [9.416, 7.706, 13.275], [8.893, 1.488, 23.585], [8.851, 6.762, 23.503], [8.843, 7.847, 27.197], [8.845, 6.598, 25.612], [3.595, 6.551, 27.568], [5.343, 2.596, 27.196], [5.341, 1.346, 25.61], [0.093, 1.301, 27.563], [1.929, 1.43, 23.462], [7.092, 8.992, 27.621], [8.83, 5.082, 22.321], [5.341, 6.594, 25.613], [7.111, 5.85, 18.628], [8.844, 2.596, 27.196], [1.842, 7.848, 27.2], [10.36, 5.396, 20.274], [0.822, 0.07, 17.877], [0.094, 5.186, 26.097], [5.344, 9.318, 25.804], [3.594, 5.185, 26.095], [7.094, 1.3, 27.567], [10.461, 9.404, 22.293], [7.094, 5.183, 26.094], [1.842, 6.598, 25.615], [1.844, 2.596, 27.192], [7.095, 10.434, 26.093], [3.593, 3.742, 27.62], [3.319, 2.01, 16.517], [2.64, 4.007, 16.714], [7.02, 7.944, 23.707], [2.002, 5.44, 21.834], [10.407, 10.463, 20.322], [5.25, 7.6, 17.038], [7.455, 9.25, 19.67], [7.747, 0.339, 15.2], [7.209, 3.274, 17.832], [7.66, 0.968, 18.721], [8.87, 4.281, 19.036], [3.805, 9.499, 21.112], [1.005, 7.733, 21.585], [7.15, 1.5, 20.351], [5.51, 8.193, 21.674], [5.448, 4.897, 19.226], [6.63, 3.701, 15.673], [2.932, 7.755, 15.635], [4.909, 9.568, 19.287], [6.491, 8.216, 18.264], [1.368, 7.853, 16.718], [1.371, 6.738, 19.8], [5.324, 2.952, 22.063], [7.382, 5.29, 15.819], [8.452, 2.023, 15.454], [10.027, 2.927, 20.72], [7.318, 6.129, 12.264], [4.588, 4.37, 17.112], [0.834, 1.393, 19.525], [10.496, 2.668, 23.458], [3.385, 9.751, 16.794], [7.274, 2.664, 23.6], [4.323, 8.049, 14.587], [4.99, 2.12, 12.204], [8.271, 8.112, 17.346], [7.432, 4.056, 20.389], [9.867, 4.818, 17.667], [2.84, 5.654, 15.473], [0.076, 7.989, 23.835], [5.3, 0.19, 21.889], [8.775, 0.147, 22.142], [3.92, 4.155, 20.069], [0.026, 7.932, 18.921], [9.403, 2.128, 18.577], [2.858, 8.244, 19.925], [8.749, 0.114, 17.316], [2.175, 5.693, 18.382], [4.113, 0.627, 17.844]]}, "structure_after_r2SCAN": {"cell_angstrom": [10.5, 10.5, 33.0], "elements": "Si O O O O Si Si O O O Si O Si O O Si Si O Si Si O O O O O O O Si O O Si O O O O O O O Si O Si Si O O Si O Si O O O O Si O O O O Si O O O Si O O Si O O Si O O Si Si Si O O O O Hf O O Hf Hf O O O O O Hf O O O O O Hf O O O Hf O O O O O O Hf O O Hf Hf Hf O O O O O Hf O O Hf Hf Hf O O Hf O O Hf O O O O Hf Hf O O Hf O Hf O Hf Hf O Hf Hf O O U O O O O O U O U U U O O O U U U O U O U O O O O O O U O O O O O O O O O O O O O O O O O O U", "tags": "111110100100100011010101010011010011110010011010100100100001111001011011112111211211121112121122212211112122121221111112222221212122112222122222111111111111111111111111111111111111111111111111", "positions_angstrom": [[7.213, 4.528, 12.42], [7.078, 8.665, 12.434], [2.391, 8.682, 11.402], [6.204, 4.152, 13.635], [0.626, 4.138, 12.566], [1.683, 9.349, 6.102], [9.305, 6.602, 9.81], [3.358, 4.165, 8.697], [4.925, 0.256, 5.859], [8.739, 7.755, 10.76], [9.61, 0.079, 6.286], [5.833, 0.377, 8.326], [3.486, 2.065, 11.617], [0.012, 7.313, 8.978], [5.95, 8.423, 5.53], [5.747, 9.278, 8.596], [7.96, 2.505, 10.208], [3.017, 3.538, 12.087], [7.364, 8.308, 6.374], [6.154, 1.058, 12.073], [2.105, 6.207, 7.945], [9.636, 5.373, 10.811], [8.967, 1.576, 6.108], [9.862, 9.761, 15.092], [4.511, 8.769, 7.65], [5.68, 8.75, 10.082], [7.072, 8.589, 7.957], [4.584, 9.181, 6.056], [0.284, 9.958, 12.448], [2.511, 0.836, 12.081], [1.116, 0.447, 8.407], [1.44, 8.449, 14.165], [8.209, 4.13, 6.798], [3.106, 8.949, 5.378], [5.764, 2.199, 15.738], [2.463, 6.16, 12.428], [7.128, 1.225, 10.775], [5.207, 10.251, 12.056], [8.014, 2.541, 7.03], [8.266, 6.064, 8.698], [8.202, 7.535, 12.27], [0.682, 6.831, 7.573], [0.907, 7.991, 6.495], [7.138, 1.124, 13.344], [5.662, 8.765, 11.689], [1.533, 2.036, 8.392], [-0.019, 8.993, 13.747], [8.243, 2.182, 8.602], [1.602, 4.911, 10.32], [2.145, 10.183, 7.414], [6.48, 2.259, 6.622], [1.598, 10.112, 11.472], [10.131, 0.107, 7.843], [10.202, 5.732, 6.917], [8.665, 4.025, 12.94], [7.892, 6.78, 6.205], [8.597, 5.654, 7.149], [3.987, 2.076, 7.432], [8.492, 9.428, 5.966], [7.105, 3.8, 10.907], [1.958, 4.713, 11.896], [3.525, 6.599, 10.076], [9.468, 2.731, 10.822], [5.31, 1.259, 7.063], [0.48, 10.253, 5.408], [3.578, 1.93, 10.013], [3.064, 2.584, 8.63], [1.174, 10.448, 9.948], [4.666, 7.594, 12.135], [2.675, 5.5, 9.265], [3.212, 7.296, 11.521], [9.751, 4.048, 11.748], [4.805, 2.573, 18.64], [3.173, 3.229, 23.743], [1.519, 9.842, 25.774], [6.847, 9.52, 15.052], [6.87, 9.881, 22.244], [6.666, 6.01, 23.964], [8.517, 9.842, 25.772], [4.938, 1.995, 23.492], [1.494, 7.381, 23.451], [3.269, 9.515, 27.586], [3.158, 8.455, 23.053], [6.448, 10.881, 17.429], [-0.194, 0.689, 23.921], [1.514, 1.869, 25.572], [-0.123, 4.718, 22.152], [3.302, 0.765, 23.902], [2.939, 1.007, 19.8], [5.018, 4.59, 25.772], [8.503, 8.67, 21.943], [8.519, 4.593, 25.776], [4.93, 7.417, 23.387], [1.846, 3.086, 18.657], [3.268, 1.822, 27.526], [-0.233, 7.075, 27.537], [3.27, 10.954, 26.056], [-0.149, 5.966, 23.864], [6.768, 7.073, 27.532], [1.519, 4.593, 25.771], [1.449, 11.037, 21.898], [6.689, 0.674, 23.908], [4.664, 7.315, 19.309], [3.281, 4.594, 22.256], [-0.229, 4.264, 27.585], [5.056, 6.01, 21.902], [5.018, 8.369, 27.162], [-0.233, 10.956, 26.057], [6.67, 4.734, 22.369], [6.767, 4.264, 27.587], [1.557, 3.365, 21.763], [-0.233, 9.517, 27.585], [8.516, 1.87, 25.575], [3.298, 5.985, 23.896], [10.268, 9.412, 17.212], [0.959, 4.266, 16.138], [9.409, 7.825, 13.316], [8.59, 2.033, 23.543], [8.532, 7.335, 23.477], [8.517, 8.37, 27.163], [8.519, 7.121, 25.578], [3.269, 7.073, 27.534], [5.017, 3.118, 27.162], [5.016, 1.868, 25.576], [-0.232, 1.823, 27.528], [1.575, 1.949, 23.403], [6.766, 9.515, 27.586], [8.471, 5.78, 22.177], [5.016, 7.116, 25.578], [6.865, 6.317, 18.653], [8.518, 3.118, 27.161], [1.517, 8.37, 27.166], [10.277, 5.652, 20.212], [0.972, 0.414, 17.922], [-0.232, 5.708, 26.063], [5.019, 9.84, 25.77], [3.269, 5.707, 26.061], [6.769, 1.822, 27.533], [10.179, 9.953, 22.2], [6.769, 5.705, 26.06], [1.517, 7.121, 25.581], [1.518, 3.118, 27.158], [6.769, 10.956, 26.059], [3.268, 4.264, 27.586], [3.215, 2.574, 16.368], [2.595, 4.527, 16.769], [6.716, 8.49, 23.698], [1.665, 5.96, 21.912], [10.02, 10.936, 20.11], [5.261, 8.028, 16.869], [7.33, 9.602, 19.646], [7.655, 0.566, 15.268], [7.33, 3.4, 17.89], [7.902, 1.256, 18.829], [8.666, 4.594, 19.191], [3.712, 9.972, 20.969], [0.716, 8.22, 21.502], [6.962, 1.804, 20.233], [5.267, 8.688, 21.631], [5.183, 5.486, 19.334], [6.564, 3.89, 15.743], [2.991, 8.271, 15.577], [4.79, 10.035, 19.187], [6.441, 8.632, 18.162], [1.508, 8.384, 16.782], [1.246, 7.129, 19.861], [4.987, 3.473, 22.1], [7.337, 5.468, 15.786], [8.314, 2.298, 15.447], [9.089, 3.538, 21.033], [7.37, 6.144, 12.337], [4.554, 4.849, 17.194], [0.893, 1.723, 19.534], [10.212, 3.207, 23.529], [3.573, 10.354, 16.567], [6.983, 3.198, 23.573], [4.232, 8.629, 14.388], [4.985, 2.145, 12.202], [8.272, 8.623, 17.299], [6.777, 4.5, 20.343], [9.378, 5.339, 17.744], [2.917, 6.169, 15.541], [-0.192, 8.543, 23.762], [5.106, 0.708, 21.835], [8.501, 0.684, 22.097], [3.535, 4.832, 20.113], [-0.074, 8.245, 18.871], [9.68, 2.659, 18.719], [2.617, 8.791, 19.892], [8.962, 0.579, 17.374], [1.895, 6.156, 18.358], [4.139, 1.217, 17.67]]}, "run_times": ["melt and quench of 2 cells with the learned potential PET-MAD, 64 runs (192 atoms): 3,184 to 7,906 s each on 4 vCPUs (AMD EPYC, Intel Xeon).", "r²SCAN relaxation, 128 runs (192 atoms): 1,016 to 10,690 s each on 16 vCPUs (AMD EPYC, Intel Xeon).", "HSE06 single point, 4 runs (192 atoms): 844 to 1,442 s each on 16 vCPUs (AMD EPYC)."]}